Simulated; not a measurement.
{"formula": "Na2BaH4", "space_group": "Cmcm", "property": "spin–orbit splittings at the band edges", "method": {"name": "r²SCAN with spin–orbit coupling", "program": "dft", "known_error": "In our tests on 11 semiconductors with no atom heavier than tellurium, r²SCAN's split-off energies were typically 5% under the measured ones (in Carrier and Wei, arXiv:cond-mat/0403409), while its gaps are usually too narrow, and its spin splittings have had only one test against measurement (Sakano et al., arXiv:1205.3005)."}, "notes": ["The bands, and so the gap, were made self-consistent with spin–orbit coupling, with no atom moved.", "The crystal has an inversion, which with time reversal keeps every level twofold, so no band's spins are split.", "Coordinates of k are in the reciprocal axes of the conventional cell.", "The remaining notes are on the crystal's structure and ground state.", "The gap in r²SCAN+rVV10 is typically 20 to 30% too narrow, by our tests."], "values": {"r²SCAN_gap_without_the_coupling_eV": 3.32, "r²SCAN_gap_with_the_coupling_eV": 3.3, "valence_top_at": "near k = (0, 0.17, 0)", "conduction_bottom_at": "Γ", "valence_spin_splitting_meV": 0, "valence_spin_splitting_coefficient_α_eV_Å": 0, "conduction_spin_splitting_meV": 0, "conduction_spin_splitting_coefficient_α_eV_Å": 0}, "structure": {"cell": {"a": 3.686, "b": 11.142, "c": 11.145}, "sites": [["Na", "8f", 0, 0.3648, 0.064], ["Ba", "4c", 0, 0.1056, 0.25], ["H", "4a", 0, 0, 0], ["H", "4c", 0, 0.4373, 0.25], ["H", "8f", 0, 0.2825, 0.6171]], "relaxed_in": "r²SCAN+rVV10", "starting_structure": "a calculated one from the Alexandria database"}, "ground_state": {"method": "r²SCAN+rVV10", "program": "dft", "energy_above_hull_meV_per_atom": 64, "magnetic_order": "none"}, "notes_on_the_results": {"notes": ["Without the coupling, neither edge is a threefold level that lies clear of the other bands, so no split-off energy is given."]}, "run_times": {"this_property": ["r²SCAN single point, 2 runs (14 atoms): 10 s (48 k-points) and 19 s (180 k-points) on 4 vCPUs (Intel Xeon).", "r²SCAN single point with band energies (14 atoms, 48 k-points, bands at 71 k-points): 6 s on 16 vCPUs (Intel Xeon).", "r²SCAN single point with band energies, 3 runs (14 atoms, 48 k-points): from 10 s (bands at 10 k-points) to 16 s (bands at 21 k-points) on 4 vCPUs (Intel Xeon), summing to 37 s.", "r²SCAN+SOC single point with band energies (14 atoms, 48 k-points, with a search for the band edges over many further k-points): 10 s on 16 vCPUs (Intel Xeon).", "Together these used 8.7 vCPU-minutes."]}}